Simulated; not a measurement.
{"formula": "C7H5CuN4S", "space_group": "P2_1/c", "property": "band gap under pressure", "method": {"name": "r²SCAN+rVV10, from cells of slightly less and more volume with the shape and atoms relaxed, at 0 K", "program": "dft", "known_error": "In our tests of r²SCAN on nine mostly stiff crystals without moments, the gap's dE/d ln V was on average 1.0 eV from the measured one and its dE/dP 7 meV per GPa, though a soft crystal's error per GPa can be many times that."}, "notes": ["Its molecules, chains or layers are only weakly bound to one another, so the modulus, and any slope per GPa, is rough.", "The remaining notes are on the crystal's structure and ground state.", "r²SCAN+rVV10 puts Cu's and Ag's filled d levels too high, so such a compound's gap is typically 0.6 to 1.1 eV too narrow, and can close."], "caution": "Some of these results are doubtful; see the notes after them.", "structure": {"cell": {"a": 17.023, "b": 6.369, "c": 7.262, "beta": 90.31}, "sites": [["Cu", "4e", 0.0486, 0.1022, 0.1846], ["C", "4e", 0.1231, 0.5096, 0.3236], ["C", "4e", 0.27, 0.5468, 0.2902], ["C", "4e", 0.2938, 0.1544, 0.7408], ["C", "4e", 0.3231, 0.6961, 0.355], ["C", "4e", 0.373, 0.2049, 0.7562], ["C", "4e", 0.4019, 0.6429, 0.3693], ["C", "4e", 0.427, 0.0572, 0.8195], ["N", "4e", 0.0647, 0.6453, 0.2857], ["N", "4e", 0.098, 0.6801, 0.7168], ["N", "4e", 0.1734, 0.6983, 0.7062], ["N", "4e", 0.1904, 0.6076, 0.2713], ["H", "4e", 0.2513, 0.2667, 0.6889], ["H", "4e", 0.3022, 0.6495, 0.8937], ["H", "4e", 0.3923, 0.1394, 0.2164], ["H", "4e", 0.4435, 0.7579, 0.4211], ["H", "4e", 0.4886, 0.0985, 0.8317], ["S", "4e", 0.1128, 0.2284, 0.9283]], "relaxed_in": "r²SCAN+rVV10", "starting_structure": "a measured one from the Crystallography Open Database"}, "values": {"gap_slope_with_pressure_meV_per_GPa": -29.5, "gap_slope_with_log_volume_eV": 0.48, "least_direct_gap_slope_with_log_volume_eV": 0.45, "hydrostatic_bulk_modulus_GPa": 16.2}, "ground_state": {"method": "r²SCAN+rVV10", "program": "dft", "energy_above_hull_meV_per_atom": 295, "band_gap_eV": 1.57, "magnetic_order": "none"}, "notes_on_the_results": {"notes": ["With 2% less and more volume (steps of 0.02 in ln V), and the shape and atoms relaxed, the pressure changes by +0.35 and −0.30 GPa, which is a bulk modulus of 16.2 GPa. Each 1% of volume changes a by 0.28%, b by 0.40% and c by 0.32%, and the angles too.", "The r²SCAN+rVV10 gap changes by −9 meV when squeezed and by +10 meV when stretched, so dE/d ln V is 0.48 eV and dE/dP is −29.5 meV per GPa.", "The least direct gap changes by −8 meV when squeezed and by +10 meV when stretched, so its dE/d ln V is 0.45 eV and its dE/dP is −27.9 meV per GPa.", "A slope of under 1 eV in the volume is within the method's error, so even its sign is unsure.", "The remaining notes are on the crystal's structure and ground state.", "Its volume ends 7% smaller than in the measured structure from which it began. The calculation leaves out thermal and zero-point expansion."]}, "run_times": {"this_property": ["r²SCAN+rVV10 relaxation in a fixed cell, 9 runs (72 atoms, 50 k-points): from 40 s (2 steps) to 2.9 min (9 steps) on 16 vCPUs (Intel Xeon), summing to 15 min.", "r²SCAN+rVV10 single point with band energies, 3 runs (72 atoms, 12 k-points, bands at 29 k-points): 23 to 28 s each on 16 vCPUs (Intel Xeon), summing to 76 s.", "Together these used 4.3 vCPU-hours."]}}